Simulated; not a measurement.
{"formula": "Ca2MgSb2", "space_group": "Cmc2_1", "property": "spin–orbit splittings at the band edges", "method": {"name": "r²SCAN with spin–orbit coupling", "program": "dft", "known_error": "In our tests on 11 semiconductors with no atom heavier than tellurium, r²SCAN's split-off energies were typically 5% under the measured ones (in Carrier and Wei, arXiv:cond-mat/0403409), while its gaps are usually too narrow, and its spin splittings have had only one test against measurement (Sakano et al., arXiv:1205.3005)."}, "notes": ["The bands, and so the gap, were made self-consistent with spin–orbit coupling, with no atom moved.", "Coordinates of k are in the reciprocal axes of the conventional cell.", "The remaining notes are on the crystal's structure and ground state.", "Without spin–orbit coupling, a narrow gap in r²SCAN+rVV10 of a compound of Sb, Te, Hg or Tl can be too wide as well as too narrow.", "With spin–orbit coupling a gap in r²SCAN+rVV10 is usually too narrow, so it needn't be nearer the real one than the gap without."], "caution": "Some of these results are doubtful; see the notes after them.", "structure": {"cell": {"a": 4.631, "b": 17.309, "c": 7.39}, "sites": [["Ca", "4a", 0, 0.0254, 0], ["Ca", "4a", 0, 0.1987, 0.3209], ["Mg", "4a", 0, 0.4013, 0.1663], ["Sb", "4a", 0, 0.177, 0.767], ["Sb", "4a", 0, 0.4349, 0.7834]], "relaxed_in": "r²SCAN+rVV10", "starting_structure": "a calculated one from the Open Quantum Materials Database"}, "values": {"r²SCAN_gap_without_the_coupling_eV": 0.83, "r²SCAN_gap_with_the_coupling_eV": 0.7, "valence_top_at": "near k = (0, 0.04, 0)", "conduction_bottom_at": "zone-boundary point k = (0, 1, 0)", "valence_spin_splitting_meV": 16, "valence_spin_splitting_coefficient_α_eV_Å": 0.53, "conduction_spin_splitting_meV": 0, "conduction_spin_splitting_coefficient_α_eV_Å": 0.06}, "ground_state": {"method": "r²SCAN+rVV10", "program": "dft", "energy_above_hull_meV_per_atom": 0, "magnetic_order": "none"}, "notes_on_the_results": {"notes": ["Without the coupling, the valence edge at Γ has three levels within 384 meV. With it, the second pair of levels there lies 200 meV lower than the first, and the third 757 meV lower. The closest fit to one threefold level has a split-off energy of 594 meV. That doesn't count as a value, since levels so far apart may be unrelated, and fit by chance.", "Without the coupling, the conduction edge isn't a threefold level that lies clear of the other bands, so it gets no split-off energy.", "Spins at the valence edge: the band's two branches lie 16 meV apart. The edge lies 0.015 Å⁻¹ from Γ, where time reversal makes them meet, and 5.1 meV higher than the band there. Near Γ they part by 2αk, with a linear coefficient α of 0.53 eV Å along [0 1 0], 0.19 along [1 0 0], and next to nothing at right angles to both. The spins keep mostly to one axis, along [1 0 0]. Their component along it makes up 96% of their squared length, with each direction of k weighted by its splitting squared. But the spin–orbit field that splits the branches keeps less to one axis than the spins do, since they follow it more fully along some axes than along others. The field's share, which is the largest α² over the sum of α² along α's three principal axes, is 89%, and counts as the overall share. Rashba's pattern makes up 30% of the spins' squared length, with the same weights.", "Spins at the conduction edge: the band's two branches lie within 1 meV of each other. Near the zone-boundary point k = (0, 1, 0) they part by 2αk, with a linear coefficient α of 0.06 eV Å along [1 0 0] and next to nothing across it. The spins keep mostly to one axis, along [0 1 0]. Their component along it makes up 100% of their squared length, with each direction of k weighted by its splitting squared. Rashba's pattern makes up 54% of the spins' squared length, with the same weights."]}, "run_times": {"this_property": ["r²SCAN single point, 2 runs (10 atoms): 26 s (36 k-points) and 43 s (160 k-points) on 4 vCPUs (AMD EPYC).", "r²SCAN single point with band energies (10 atoms, 120 k-points, bands at 83 k-points): 11 s on 16 vCPUs (AMD EPYC).", "r²SCAN single point with band energies (10 atoms, 120 k-points, bands at 16 k-points): 37 s on 4 vCPUs (AMD EPYC).", "r²SCAN+SOC single point with band energies (10 atoms, 48 k-points, with a search for the band edges over many further k-points): 53 s on 16 vCPUs (AMD EPYC).", "Together these used 24 vCPU-minutes."]}}